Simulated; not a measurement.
{"formula": "Sc4Rh2AuIn", "space_group": "R-3m", "property": "Mössbauer parameters", "of": {"nucleus": "197Au"}, "method": {"name": "r²SCAN", "program": "dft", "known_error": "Those of linear gold(I) were 11 to 38% too small, and those of square-planar gold(III) up to 1.9 mm/s off, most of all where the measured one is near zero."}, "notes": ["Spin–orbit coupling is left out, which can move the gradients at and beside Au and In. In our tests it moved some heavy elements' by next to nothing, and Bi's in Bi₂Se₃ by over half.", "The line was fitted to shifts from −1.47 to +2.45 mm/s, so one outside that range may be further off."], "values": {"sites": {"Au": {"isomer_shift_mm_per_s": null, "quadrupole_splitting_mm_per_s": 0.38, "Vzz_1e21_V_per_m2": 3.57, "asymmetry": 0, "Vzz_axis": "along c (towards a neighbouring Sc)"}}}, "structure": {"cell": {"a": 4.731, "c": 23.148}, "sites": [["Sc", "6c", 0, 0, 0.121], ["Sc", "6c", 0, 0, 0.3714], ["Rh", "6c", 0, 0, 0.2456], ["Au", "3a", 0, 0, 0], ["In", "3b", 0, 0, 0.5]], "relaxed_in": "r²SCAN", "starting_structure": "a calculated one from the Alexandria database"}, "ground_state": {"method": "r²SCAN", "program": "dft", "energy_above_hull_meV_per_atom": 101, "magnetic_order": "none"}, "notes_on_the_results": {"notes": ["The parameters are for atoms at rest. Velocities are for the γ ray of 77.3 keV. The splitting has the sign of eQVzz, for the ground level's tabulated quadrupole moment Q of +547 mb (Stone, IAEA, INDC(NDS)-0833, 2021).", "At Au the isomer shift comes out as +6.33 mm/s.", "By Löwdin's projections in the DFT code, Au's d orbitals hold 9.56 electrons, and dxy + dx²−y² − (dxz + dyz)/2 − dz² is 0.00, with z along the axis of Vzz. These counts move charge from anions to cations, so they compare only between sites with like neighbours, and to about 0.03 electron. A positive imbalance makes Vzz more positive, but uneven p orbitals, which aren't counted, often outweigh it.", "The isomer shift is against a source in Pt, from the density at the nucleus by a straight line that is fitted to the measured shifts of 12 sites. It misses those by nearly a fifth of their range, so the shift isn't given as a value."]}, "run_times": {"this_property": ["r²SCAN single point with electric field gradients (8 atoms, 2,916 k-points): 1.9 min on 4 vCPUs (Intel Xeon).", "r²SCAN single point with electric field gradients on a coarser k-mesh as a check (8 atoms, 1,372 k-points): 80 s on 4 vCPUs (Intel Xeon).", "r²SCAN single point (8 atoms, 784 k-points): 44 s on 4 vCPUs (Intel Xeon).", "Together these used 16 vCPU-minutes."]}}